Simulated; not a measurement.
{"formula": "Cr2O3", "space_group": "R-3c", "property": "the optical frequencies, with the atoms that move in each", "method": {"name": "lattice dynamics at Γ, starting from the crystal as relaxed in vdW-DF2", "program": "VASP 6.6.1", "run_in": "vdW-DF2", "as_run": ["VASP calculated the vibrations at Γ from displacements in vdW-DF2, for the relaxed crystal, in its magnetic order."], "in_general": "The harmonic frequencies at the zone centre of the primitive cell are calculated in the ground state's own method and magnetic order, for a metal or an insulator. They leave out the longitudinal shift, anharmonicity and the rest of the zone, so they can't show that a crystal is stable. Against 15 or more crystals' measurements, r²SCAN's and HSE06's highest frequency was typically 2 or 3% off, more if soft. Our DFT code gives the force constants, or VASP the forces on displaced atoms, from which our own scripts take them. The scripts impose the crystal's symmetry and the acoustic sum rule, and find the modes."}, "notes": ["VASP calculated the vibrations at Γ from displacements in vdW-DF2, for the relaxed crystal, in its magnetic order."], "values": {"lowest_optical_vibration_at_Γ_in_cm⁻¹": 232, "highest_vibration_at_Γ_without_the_longitudinal_shift_in_cm⁻¹": 598}, "structure": {"cell": {"a": 5.051, "c": 13.976}, "sites": [["Cr", "12c", 0, 0, 0.1528], ["O", "18e", 0.309, 0, 0.25]], "relaxed_in": "vdW-DF2", "starting_structure": "a measured one from the Crystallography Open Database"}, "notes_on_the_results": {"notes": ["Optical vibrations at Γ in cm⁻¹, each with the element that has the largest share of its kinetic energy: 232 (98% Cr), 252 (94% Cr), 258 (×2, 93% Cr), 277 (×2, 98% Cr), 316 (×2, 52% Cr), 352 (×2, 50% Cr), 369 (81% O), 378 (99% Cr), 407 (×2, 97% O), 432 (99% O), 458 (×2, 100% O), 463 (×2, 79% O), 469 (88% O), 475 (94% O), 547 (99% O), 548 (×2, 95% O), 559 (×2, 91% O), 598 (100% O). In a polar crystal these are the transverse frequencies.", "Each element's frequency in cm⁻¹, if one of its atoms moved in every primitive cell, all in step, with the other atoms held, as a root mean square over sites and directions: Cr 291 and O 460. The root mean square of all the frequencies at Γ, with the three acoustic ones as zero, is 401 cm⁻¹."]}, "run_times": {"this_calculation": ["VASP, vdW-DF2 forces in one displaced cell for Γ phonons, 5 runs (10 atoms, 162 k-points, spin-polarised): 3.7 to 6.7 min each on 16 vCPUs, summing to 26 min."]}}